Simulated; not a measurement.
{"formula": "Fr2PuSe3", "space_group": "C2/m", "property": "magnetic ground state among collinear orders", "method": {"name": "r²SCAN+rVV10", "program": "dft", "known_error": "On compounds of Ce, Yb and the actinides in our tests, it told rightly whether a magnet has a net moment or is an antiferromagnet in 29 of 41, and gave moments to 30 of 43 that have no magnetic order."}, "notes": ["The moments are spins alone, and a site's is that within a sphere whose radius is about 0.4 of its atom's shortest bond.", "A label such as Se1 counts that element's sites, in the structure's order.", "The values with spin–orbit coupling rest on a further run, with no atom moved and the spins started along c. All the others leave it out. A small change in an actinide's spin doesn't show that the coupling matters little.", "Nearly all the compounds of Fr from which the hull is built are copies of like elements' compounds, so a missing competing phase is likelier than usual.", "A partly filled 5f shell has several states in r²SCAN, and a calculation can end in one that is up to 0.1 eV per atom above the lowest, with another gap and another ranking of the magnetic orders.", "The moments on plutonium are the spins alone, without the orbital moment, which opposes the spin and is usually as large or larger. The real moments on plutonium, and their order, may be quite different, or they may vanish. With five 5f electrons plutonium's real moment is about 1 μB at most, and with six it is zero, so a larger spin here doesn't mean a larger real moment.", "r²SCAN puts the filled 5f levels of plutonium too high and the empty ones too low, so the real gap may be much wider than r²SCAN's."], "caution": "Some of these results are doubtful; see the notes after them.", "values": {"magnetic_order": "ferromagnetic", "kind_of_order_is_decided_in_this_method": false, "net_moment_μB_per_formula_unit": 4.0, "magnetisation_T": 0.21, "site_moments_μB": {"Pu": 4.28, "Se1": -0.12, "Se2": -0.14}, "with_spin_orbit": {"sizes_of_spin_moments_μB": {"Pu": 4.06}, "net_spin_moment_μB_per_formula_unit": 3.89}, "without_it_on_the_same_k_points": {"sizes_of_spin_moments_μB": {"Pu": 4.29}, "net_spin_moment_μB_per_formula_unit": 4.0}, "list_of_orders": null}, "structure": {"cell": {"a": 7.818, "b": 13.629, "c": 8.839, "beta": 107.73}, "sites": [["Fr", "2a", 0, 0, 0], ["Fr", "2d", 0, 0.5, 0.5], ["Fr", "4g", 0, 0.3546, 0], ["Pu", "4h", 0, 0.1682, 0.5], ["Se", "4i", 0.1638, 0, 0.6818], ["Se", "8j", 0.2345, 0.201, 0.3075]], "relaxed_in": "r²SCAN+rVV10", "starting_structure": "a guess, made by putting other elements into a known structure and scaling its cell"}, "ground_state": {"method": "r²SCAN+rVV10", "program": "dft", "energy_above_hull_meV_per_atom": 51}, "notes_on_the_results": {"notes": ["A run with spin–orbit coupling can settle in several states, so it was started both afresh and from the saved density of a run without the coupling. The start from the density gives the values with the coupling, since it ended 144 meV per Pu atom below the fresh start, which had no gap, or one under 0.05 eV. The run without the coupling on the same k-mesh was started from the saved density too, since a fresh one doesn't reliably find the ground state. These starts can't rule out a still lower state. Each run that read the density was on the DFT code, and its time includes a repeat of the run that saved it.", "The magnetic order is undecided, since the states that were compared may fill their orbitals differently. The values are for the one that ends lowest.", "This is the lowest state found from ten collinear starts. With the two compared states relaxed and with the full k-points, the best other state lies 11.1 meV per Pu higher.", "The rougher runs and the final ones disagree by far more than their k-points explain, so they probably reached different fillings of the orbitals. So the differences from parallel spins in rougher runs aren't couplings of the spins, and the order is in doubt."]}}